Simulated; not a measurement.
{"formula": "LaIrIn4", "space_group": "Cmcm", "property": "Mössbauer parameters", "of": {"nucleus": "193Ir"}, "method": {"name": "r²SCAN", "program": "dft", "known_error": "These runs use's own PAW data, which differ from the ground state's."}, "notes": ["Spin–orbit coupling is left out, which can move the gradients at and beside Ir and In. In our tests it moved some heavy elements' by next to nothing, and Bi's in Bi₂Se₃ by over half."], "structure": {"cell": {"a": 4.538, "b": 17.007, "c": 7.426}, "sites": [["La", "4c", 0, 0.3747, 0.25], ["Ir", "4c", 0, 0.7264, 0.25], ["In", "4a", 0, 0, 0], ["In", "4c", 0, 0.5701, 0.25], ["In", "8f", 0, 0.1856, 0.0507]], "relaxed_in": "r²SCAN", "starting_structure": "a calculated one from the Alexandria database"}, "values": {"sites": {"Ir": {"isomer_shift_mm_per_s": -0.14, "quadrupole_splitting_mm_per_s": 1.2, "Vzz_1e21_V_per_m2": 7.49, "asymmetry": 0.51, "Vzz_axis": "along c"}}}, "ground_state": {"method": "r²SCAN", "program": "dft", "energy_above_hull_meV_per_atom": 0, "magnetic_order": "none"}, "notes_on_the_results": {"notes": ["The parameters are for atoms at rest. Velocities are for the γ ray of 73 keV. The splitting has the sign of eQVzz, for the ground level's tabulated quadrupole moment Q of +751 mb (Stone, IAEA, INDC(NDS)-0833, 2021).", "By Löwdin's projections in the DFT code, Ir's d orbitals hold 8.22 electrons, and dxy + dx²−y² − (dxz + dyz)/2 − dz² is −0.01, with z along the axis of Vzz. These counts move charge from anions to cations, so they compare only between sites with like neighbours, and to about 0.03 electron. A positive imbalance makes Vzz more positive, but uneven p orbitals, which aren't counted, often outweigh it.", "The isomer shift is against Ir metal, from the density at the nucleus by a straight line that is fitted to the measured shifts of 7 sites. So few sites make the known error itself unsure, and five of them are complex ions, which we calculated in salts of our own choice."]}, "run_times": {"this_property": ["r²SCAN single point with electric field gradients (12 atoms, 756 k-points): 91 s on 4 vCPUs (Intel Xeon).", "r²SCAN single point with electric field gradients on a coarser k-mesh as a check (12 atoms, 360 k-points): 1.8 min on 4 vCPUs (Intel Xeon).", "r²SCAN single point (12 atoms, 360 k-points): 23 s on 16 vCPUs (AMD EPYC).", "Together these used 19 vCPU-minutes."]}}